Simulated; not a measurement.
{"step": "SiH3CH3* → CH3* + SiH3*", "face": "tetragonal WSi₂(112)", "about": "Part of a network of reactions for the thermal atomic layer deposition of WSi2 on itself. The slab was cut from the crystal at rev-vdW-DF2's lattice (a = 3.226, c = 7.858 Å), and is 8.4 Å thick, with its lowest 57% of atoms held and Si outermost. In rev-vdW-DF2 it had the lowest surface energy of 19 endings of 9 low-index faces that aren't polar, each in its smallest cell, at chemical potentials midway between those of the film's equilibria with its two neighbouring solids. In rev-vdW-DF2's tests of this slab with Cl, CO and an adatom, a finer k-mesh than the energies' moved an energy of adsorption by up to 0.005 eV (0.3%), a wider cell (where the site was the same) by 0.04 eV (2.4%), and more held layers by 0.09 eV (5.5%), where the percentages are of those energies' mean size. Its outer atoms shift off their symmetric places, in patterns that lie within 0.02 eV a cell of one another. The film is taken to be this form of the crystal, though it may grow in another, or be amorphous.", "method": "Plane-wave PAW DFT in our DFT code. rev-vdW-DF2 made the structures and vibrations, from starts that learned potentials proposed, and r²SCAN+rVV10, optB88-vdW and RPBE are single points on those structures. optB88-vdW is close kin to rev-vdW-DF2, so their agreement shows little, and RPBE has no dispersion, so it binds large fragments too weakly. A star marks what is adsorbed. Each fragment is alone in its cell on a clean face, where a film that grows is crowded and rough. Energies are electronic, with no zero-point energy unless they say so. The slab is W24Si60, with its lowest 48 atoms held, in a cell of 1.24 nm² by 25 Å, with a dipole correction. Its k-mesh is 2×2 shifted for structures and 3×3 for energies, which are extrapolated from a Gaussian smearing of 0.2 eV. Each energy had a search for lower electronic states. rev-vdW-DF2's also tested for a magnet, and the other methods have spin only where it found one. Wavenumbers are with the slab held still, so by the reduced mass the stretch of a bond to one of its atoms is too low, by up to about half where that atom is much the lighter. Reactants and products are each at their lowest found, and apart, from runs that aren't among those timed here. For a metal complex that any cycle doses, a whole silane, H2, O2, O3 and N2O, that is only among the forms in which it lands from the gas. Free molecules and solids were relaxed in rev-vdW-DF2 too, in cells and meshes of their own, and each method has one cutoff for them and the slab. Atoms count as bonded within 1.22 times the sum of their covalent radii plus 0.1 Å, and hollows of different stacking aren't told apart.", "search": "The learned potential PET-MAD began 18 scans and 40 guesses with the bonds half made, and refined the lowest, which it also tried at 24 other places. Another learned potential climbed from 32 copies of the lowest tops. DFT tried 2 of the lowest paths, and a lower one may exist. Moves between sites and conformers are taken to be faster than the step. One calculator jumped between all these structures, which is the likely cause of any warning on its trajectory's energy.", "known_errors": ["Against 15 barriers of small molecules on Ru, Rh, Ir and NiAl, derived from measurements (three are those of functionals that match molecular beams, one of them RPBE), the mean absolute error was 0.41 eV (46% of the mean size) in rev-vdW-DF2, 0.50 (55%) in r²SCAN+rVV10, 0.35 (39%) in optB88-vdW and 0.16 (18%) in RPBE. On average rev-vdW-DF2 put the 7 from the gas 0.56 eV (77%) too low, the 5 splittings on the surface 0.29 eV (31%) too low and the 3 recombinations 0.28 eV (22%) too high. In rev-vdW-DF2, 29 differences between them of over 0.2 eV (0.87 on average) were 58% off, and 86% had the right sign. So rev-vdW-DF2 missed our pass mark (0.2 eV and 25%, with differences under 50% off and 85% right in sign). RPBE met it. Trends between faces are barely tested. No measured case had a halogen, a precursor or a large ligand, or was on Mo or a silicide.", "A random 162 steps were searched again on PET-MAD alone, about three times as hard and from another seed. In rev-vdW-DF2 its top was over 0.1 eV lower (about 14% of a typical barrier) in 24, and that much higher in 11. Only 10 of the lower ones were converged saddles that lead to the products, and those were at most 0.5 eV lower.", "As a test of the program alone, VASP made r²SCAN+rVV10 single points on the same structures for 1099 steps of smaller fragments without spin. Its barriers differed from our DFT code's by a mean 0.004 eV (0.6% of their mean size), and by at most 0.03."], "outcome": "The top is a saddle that was converged on DFT's forces, with a negative curvature along its mode. DFT relaxations from its two sides gave the structures before and after it. Those could stop at 0.05 eV/Å, so either may be a shelf and no true minimum.", "top_above_the_reactants_eV": {"rev-vdW-DF2": 1.21, "r²SCAN+rVV10": 1.19, "optB88-vdW": 1.32, "RPBE": 1.45, "range": "0.26 eV, 20% of their mean size (0.13 eV without RPBE)"}, "top_above_the_free_molecule_eV": {"rev-vdW-DF2": 0.9, "r²SCAN+rVV10": 0.87, "optB88-vdW": 0.95, "RPBE": 1.6, "range": "0.73 eV, 68% of their mean size (0.08 eV without RPBE)", "signs": "agree"}, "reaction_energy_eV": {"rev-vdW-DF2": -1.2, "r²SCAN+rVV10": -1.36, "optB88-vdW": -1.17, "RPBE": -1.19, "range": "0.19 eV, 15% of their mean size (0.19 eV without RPBE)", "signs": "agree"}, "rates": {"about": "By transition-state theory, at kT/h over the highest in free energy of the top and the two sides, with no tunnelling, diffusion or count of equivalent paths. Where two fragments meet, a constant is per site, and is to be multiplied by both coverages. The adsorbate's atoms vibrate harmonically on a rigid slab, with imaginary modes and those under 50 cm⁻¹ raised to that, which understates the entropy of what is loosely bound.", "°C": [200, 300, 400], "forward": {"rev-vdW-DF2_zero_point_change_to_the_top_eV": -0.03, "rev-vdW-DF2_prefactor_over_the_top_at_300_°C_per_s": "1.1e+11", "log10_rate_constant_per_s": {"rev-vdW-DF2": [-1.5, 0.7, 2.2], "r²SCAN+rVV10": [-1.3, 0.9, 2.4], "optB88-vdW": [-2.7, -0.3, 1.4], "RPBE": [-4.0, -1.4, 0.4], "range": [2.7, 2.3, 2.0], "range_without_RPBE": [1.4, 1.2, 1.0]}}, "backward": {"rev-vdW-DF2_zero_point_change_to_the_top_eV": -0.02, "rev-vdW-DF2_prefactor_over_the_top_at_300_°C_per_s": "7.5e+11", "log10_rate_constant_per_s": {"rev-vdW-DF2": [-13.6, -9.1, -6.0], "r²SCAN+rVV10": [-15.1, -10.4, -7.1], "optB88-vdW": [-14.5, -9.9, -6.7], "RPBE": [-16.1, -11.2, -7.8], "range": [2.5, 2.1, 1.8], "range_without_RPBE": [1.5, 1.3, 1.1]}}, "from_the_gas": {"about": "Of an ideal gas that is trapped at every collision, and then either leaves or takes this step, on 15 sites a nm².", "collisions_per_site_and_s_at_10_Pa": [12000.0, 11000.0, 10000.0], "log10_chance_per_collision": {"rev-vdW-DF2": [-13.3, -11.5, -10.2], "r²SCAN+rVV10": [-13.0, -11.2, -10.0], "optB88-vdW": [-13.8, -11.9, -10.6], "RPBE": [-20.7, -17.6, -15.4], "range": [7.7, 6.4, 5.4], "range_without_RPBE": [0.8, 0.7, 0.6]}}}, "in_rev-vdW-DF2": {"apart": {"SiH3CH3*": "no bond to the slab", "CH3*": "C to 1 Si", "SiH3*": "Si to 1 Si"}, "along_the_path": {"before": {"eV_against_the_top_on_the_structures_mesh": -1.21, "parting_C1–Si5_Å": 1.88, "bonded": "no bond to the slab"}, "top": {"eV_against_the_top_on_the_structures_mesh": 0.0, "parting_C1–Si5_Å": 2.21, "bonded": "C to 1 Si; Si to 1 Si"}, "after": {"eV_against_the_top_on_the_structures_mesh": -0.96, "parting_C1–Si5_Å": 3.19, "bonded": "C to 1 Si; Si to 1 Si"}}, "at_the_top": {"bonds_to_the_slab_Å": {"C1–Si(s)": [2.23], "Si5–Si(s)": [2.49]}, "own_bonds_Å": {"C1–H2": 1.1, "C1–H3": 1.1, "C1–H4": 1.09, "C1–Si5": 2.21, "Si5–H6": 1.5, "Si5–H7": 1.52, "Si5–H8": 1.49}, "bader_charge_e": -0.15, "bader_charges_e": {"C1": -0.62, "H2": 0.05, "H3": 0.05, "H4": 0.06, "Si5": 2.24, "H6": -0.65, "H7": -0.62, "H8": -0.65}, "work_function_eV": {"clean": 4.63, "with_it": 4.23}, "largest_move_of_a_slab_atom_Å": 0.12, "wavenumbers_cm-1": "240i 66 99 112 175 218 324 333 562 592 658 724 833 911 932 1169 1366 1379 1867 2116 2144 2926 2994 3067", "structure_Å": "C1 0.00 0.00 2.19; H2 -0.53 0.94 1.98; H3 0.34 0.06 3.23; H4 -0.65 -0.87 2.09; Si5 2.20 -0.19 2.07; H6 2.16 -1.37 3.00; H7 3.48 -0.30 1.24; H8 2.35 1.09 2.82; Si(s) 0.72 -0.02 0.07"}}, "notes": ["SiH3CH3* is taken as it lands from the gas, with no full bond from its Si to the slab. A form with one may be much lower, and may be the one in which it lands on another face.", "In RPBE the reactant lies above the free molecule at this structure, so that method's rates here mean little."], "run_times": ["a search for a fragment's poses with the learned potential PET-MAD (92 atoms): 195 s on 16 vCPUs (AMD EPYC).", "a search for a step's saddles with the learned potential PET-MAD (92 atoms): 1,506 s on 16 vCPUs (AMD EPYC).", "rev-vdW-DF2 search for a saddle and its ends in our DFT code, with the learned potential PET-MAD choosing the steps (92 atoms): 701 s on 16 vCPUs (AMD EPYC).", "rev-vdW-DF2 relaxation of a slab in our DFT code (84 atoms): 26 s on 16 vCPUs (AMD EPYC).", "rev-vdW-DF2 single point on a slab in our DFT code, with a search for lower electronic states, 3 runs (84 to 92 atoms): 16 to 335 s each on 16 vCPUs (AMD EPYC).", "r²SCAN+rVV10 single point on a slab in our DFT code, with a search for lower electronic states, 2 runs (84 to 92 atoms): 82 to 166 s each on 16 vCPUs (AMD EPYC).", "optB88-vdW single point on a slab in our DFT code, with a search for lower electronic states, 2 runs (84 to 92 atoms): 29 to 49 s each on 16 vCPUs (AMD EPYC).", "RPBE single point on a slab in our DFT code, with a search for lower electronic states, 2 runs (84 to 92 atoms): 19 to 33 s each on 16 vCPUs (AMD EPYC).", "searches for saddles and their ends with a learned potential, and not DFT (92 atoms): 21 s on one shared H100.", "rev-vdW-DF2 force constants of an adsorbate by finite differences in our DFT code, 2 runs (92 atoms): 285 to 365 s each on 16 vCPUs (AMD EPYC)."]}